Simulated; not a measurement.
{"formula": "CsSb2F7", "space_group": "C2/c", "property": "elastic stiffness", "method": {"name": "r²SCAN, from the stresses under strains of about 1% with the atoms relaxed, at 0 K", "program": "dft", "known_error": "In our tests of r²SCAN on semiconductors and insulators without moments, the bulk modulus was typically 6% from the measured one (167 crystals), and the shear modulus 4%, mostly too high (57)."}, "notes": ["The constants are the independent ones, in Voigt's notation, with x along a and y in the plane of a and b.", "The first three moduli are a polycrystal's, as Hill's means of Reuss's and Voigt's bounds, and they give the sound speeds and the Debye temperature. The hydrostatic bulk modulus is a single crystal's, in the limit of zero pressure. The minimum conductivity is Cahill's estimate of what vibrations alone would carry in the same solid fully disordered, at high temperature, and isn't the crystal's.", "An elastically stable crystal can still have unstable vibrations.", "The values leave out spin–orbit coupling.", "The remaining notes are on the crystal's structure and ground state.", "The gap of a halide in r²SCAN is typically 25 to 35% too narrow, by our tests."], "structure": {"cell": {"a": 19.306, "b": 6.877, "c": 5.516, "beta": 90.44}, "sites": [["Cs", "4c", 0.25, 0.25, 0], ["Sb", "8f", 0.0814, 0.2324, 0.5332], ["F", "4e", 0, 0.9203, 0.25], ["F", "8f", 0.0814, 0.3799, 0.8369], ["F", "8f", 0.1316, 0.0198, 0.6961], ["F", "8f", 0.1777, 0.3317, 0.4955]], "relaxed_in": "r²SCAN", "starting_structure": "a measured one from the Crystallography Open Database"}, "values": {"bulk_modulus_GPa": 17.9, "shear_modulus_GPa": 9.6, "young_modulus_GPa": 24.5, "poisson_ratio": 0.27, "elastically_stable": true, "elastic_constants_GPa": {"C11": 41.5, "C12": 13.8, "C13": 12.1, "C22": 31.3, "C23": 9.8, "C33": 24.7, "C44": 7.1, "C55": 11.1, "C66": 10.6, "C15": -2.7, "C25": -2.7, "C35": -2.4, "C46": 0.9}, "density_g_per_cm3": 4.62, "hydrostatic_bulk_modulus_GPa": 17.0, "bulk_modulus_bounds_GPa": [17.0, 18.8], "shear_modulus_bounds_GPa": [9.4, 9.9], "universal_anisotropy_index": 0.38, "bulk_over_shear_modulus": 1.86, "young_moduli_along_x_y_z_GPa": [32.5, 25.0, 19.8], "linear_compressibilities_along_x_y_z_per_TPa": [9.96, 19.6, 29.1], "longitudinal_sound_speed_km_per_s": 2.58, "transverse_sound_speed_km_per_s": 1.44, "mean_sound_speed_km_per_s": 1.61, "debye_temperature_K": 181, "minimum_lattice_thermal_conductivity_W_per_m_K": 0.44}, "ground_state": {"method": "r²SCAN", "program": "dft", "energy_above_hull_meV_per_atom": 0, "magnetic_order": "none"}, "run_times": {"this_property": ["r²SCAN relaxation in a fixed cell for the elastic constants, 9 runs (20 atoms, 48 k-points): from 8 s (2 steps) to 29 s (7 steps) on 16 vCPUs (AMD EPYC), summing to 3.1 min."]}}